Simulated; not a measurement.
{"formula": "La2RuSi2", "space_group": "C2/m", "property": "magnetic ground state among collinear orders", "method": {"name": "r²SCAN", "program": "dft", "known_error": "On metals with no moment on V to Ni or in an f shell in our tests, it told rightly whether a magnet has a net moment or is an antiferromagnet in 4 of 7, gave moments to 7 of 18 that have no magnetic order, and made weak magnets' moments several times too large. Its competing phases and elements may have used any of our builds. Put on one zero, their energies agreed within 0.13 meV per atom in nine of ten, but about one magnetic run in fifty ended in another state."}, "notes": ["The moments are spins alone, and a site's is that within a sphere whose radius is about 0.4 of its atom's shortest bond.", "A label such as La1 counts that element's sites, in the structure's order."], "caution": "Some of these results are doubtful; see the notes after them.", "structure": {"cell": {"a": 11.675, "b": 4.3, "c": 10.608, "beta": 120.65}, "sites": [["La", "4i", 0.0043, 0, 0.1727], ["La", "4i", 0.1869, 0, 0.5979], ["Ru", "4i", 0.2798, 0, 0.1219], ["Si", "4i", 0.3233, 0, 0.9258], ["Si", "4i", 0.4877, 0, 0.3701]], "relaxed_in": "r²SCAN", "starting_structure": "a calculated one from the Alexandria database"}, "values": {"magnetic_order": "antiferromagnetic", "kind_of_order_is_decided_in_this_method": true, "net_moment_μB_per_formula_unit": 0.0, "site_moments_μB": {"La1": [0.03, -0.03], "La2": [0.04, -0.04], "Ru": [0.01, -0.01]}, "list_of_orders": [{"order": "spins opposed in none of the La1–La1 pairs at 3.61 Å, all of the La2–La2 pairs at 3.73 Å and half at 3.79 Å", "energy_meV_per_magnetic_atom": -4.4}, {"order": "spins opposed in half of the Ru–Ru pairs at 3.15 Å, none of the La1–La1 pairs at 3.61 Å, none of the La2–La2 pairs at 3.73 Å and half at 3.79 Å", "energy_meV_per_magnetic_atom": -4.4}, {"order": "the ground state's order (spins opposed in all of the La1–La1 pairs at 3.61 Å, all of the La2–La2 pairs at 3.73 Å and half at 3.79 Å)", "energy_meV_per_magnetic_atom": -4.4}, {"order": "parallel spins", "energy_meV_per_magnetic_atom": 0}]}, "ground_state": {"method": "r²SCAN", "program": "dft", "energy_above_hull_meV_per_atom": 54}, "notes_on_the_results": {"notes": ["By their coarse meshes of k-points, the list's energies can be several meV off.", "Spins are opposed in all of the La1–La1 pairs at 3.61 Å and in all of the La2–La2 pairs at 3.76 Å. Each spin is spread over several atoms or lies between them. The spin density's absolute value adds up to 0.51 μB per formula unit, and the moments within atomic spheres, without their signs, to 0.08. The state that counts as parallel spins has a net moment of 0.35 μB per formula unit, though part of that state's own spin density is opposed, so that its absolute value adds up to 0.55. DFT often gives a metal weak moments that the real one lacks, so this one's may not be real.", "This is the lowest state found from 17 collinear starts. The list's distances and energies, per La, are from rougher runs with fewer k-points, on the structure relaxed from parallel spins. With the two compared states relaxed and with the full k-points, this state lies 4.7 meV per La below parallel spins. Most of the moment lies outside the spheres of the atoms that count as magnetic, so these energies aren't couplings between those atoms' spins. The list leaves out the starts that lost their opposed spins, or that were compared only on other k-points, and some higher states. With the full k-points, the start that is lowest in the list ends 1.1 meV per La above this order, before either is relaxed."]}}